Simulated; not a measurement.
{"formula": "La6Cu6O17", "space_group": "C2/m", "property": "band gap", "method": {"name": "HSE06, without phonons or spin–orbit coupling", "program": "dft", "known_error": "In our tests HSE06 closed several narrow gaps, of up to 0.3 eV, and an optical one of 0.75 eV. A zero can also be false where the real crystal has a lower symmetry."}, "notes": ["The calculation keeps the crystal's symmetry, so it could miss a gap that needs orbitals or charges to order, or atoms to pair."], "caution": "The crystal's structure or ground state is in some doubt; see the notes after the results.", "values": {"band_gap_eV": 0.0}, "structure": {"cell": {"a": 6.731, "b": 11.681, "c": 10.493, "beta": 97.13}, "sites": [["La", "4i", 0.4564, 0, 0.7606], ["La", "8j", 0.048, 0.1666, 0.26], ["Cu", "2a", 0, 0, 0], ["Cu", "2c", 0, 0, 0.5], ["Cu", "4e", 0.25, 0.25, 0], ["Cu", "4h", 0, 0.3374, 0.5], ["O", "2d", 0, 0.5, 0.5], ["O", "4g", 0, 0.1667, 0], ["O", "4h", 0, 0.1684, 0.5], ["O", "4i", 0.113, 0, 0.6668], ["O", "4i", 0.1884, 0, 0.1418], ["O", "8j", 0.0973, 0.3375, 0.6693], ["O", "8j", 0.1972, 0.3305, 0.1416]], "relaxed_in": "r²SCAN", "starting_structure": "a calculated one from the Materials Project"}, "ground_state": {"method": "r²SCAN", "program": "dft", "energy_above_hull_meV_per_atom": 69, "band_gap_eV": 0.0, "magnetic_order": "none"}, "notes_on_the_results": {"notes": ["The remaining notes are on the crystal's structure and ground state.", "Learned potentials relaxed some other structures of this formula and put them higher, and DFT didn't calculate them, so one may still be lower.", "By the formula's charges, there are holes on its Cu or its anions, which r²SCAN may spread too far. So the real crystal may have moments or a gap, as most other salts with such holes do in our calculations."]}, "run_times": {"this_property": ["HSE06 single point with band energies (29 atoms, 45 k-points, bands at 7 k-points): 8.6 min on 32 vCPUs (AMD EPYC).", "HSE06 single point (29 atoms, 45 k-points): 5.8 min on 32 vCPUs (AMD EPYC).", "Together these used 7.6 vCPU-hours."]}}